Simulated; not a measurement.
{"material": "amorphous Ga₂Sn₂O₇ on monolayer WSe₂", "family": "amorphous insulators on monolayer channels", "design": {"channel": "WSe2", "host": "Ga", "guest": "Sn", "share": 0.5, "nitrogen": 0}, "what": "one cell of amorphous Ga₂Sn₂O₇", "formula": "Ga22Sn22O77", "method": "Quenched from the melt with the learned potential PET-MAD, which also gave the vibrations, and relaxed with its cell in r²SCAN (our DFT code). The gap with vibrations is from one snapshot, so its difference from the gap at rest is noisy. A gap is at Γ. It passes over one filled level for every 20 anions, and up to as many empty ones that are spread over fewer than ten atoms. The optical permittivity is from r²SCAN in VASP.", "check_against_measurements": {"summary": "This method failed its check, against 20 barriers for holes by photoemission on MoS₂ and WS₂ of one or more layers. A change of insulator was 1.31 eV off (root mean square), where 0.5 was allowed and predicting no change gives 1.28. The values were 1.0 eV off, and the worst, one each of TiO₂ and ZnO, 2.5 eV. Three changes of channel on silica were 0.95 eV off, against 0.57. Six conduction edges by internal photoemission were from 0.4 eV too low to 1.4 eV too high. These figures are from before hydrogen was tethered to the anions in the melt. The channel's gap, which the barrier for electrons subtracts, is unchecked, as are the density, the permittivity and the bonds.", "properties": {}}, "caveats": ["By our own rule, a cell is partly crystallised if its cations' strongest Bragg peak is over half a perfect crystal's. Glassy ones have 0.15 to 0.4 of it, and some lie between.", "The hybrid's gaps of these glasses can miss those of real films by about 2 eV either way. Silica's is 9.9 eV against a measured 8.9 (Afanas'ev and Stesmans, 2000)."], "quench_ps": 14.7, "partly_crystallised": false, "density_g_cm3": 5.618, "optical_permittivity_zz": 3.79, "gap_ev": {"r2scan": 1.766, "hse06": 2.832, "dielectric_dependent_pbe0": 3.694, "dielectric_dependent_pbe0_with_vibrations": 3.599}, "cations": {"Ga": {"anions_around": 4.545, "median_bond_angstrom": 1.898}, "Sn": {"anions_around": 5.773, "median_bond_angstrom": 2.064}}, "largest_force_left_ev_angstrom": 0.035, "structure_from_learned_potential": {"lattice_angstrom": [[11.773, 0.0, 0.0], [0.0, 11.773, 0.0], [0.0, 0.0, 11.773]], "sites_fractional": [["O", 0.7511, 0.7087, 0.5408], ["Ga", 0.2027, 0.2709, 0.3402], ["O", 0.6145, 0.578, 0.666], ["O", 0.9784, 0.5878, 0.2114], ["Ga", 0.8006, 0.8454, 0.044], ["O", 0.5138, 0.3273, 0.2747], ["Ga", 0.3925, 0.4525, 0.8682], ["O", 0.2846, 0.9735, 0.1368], ["O", 0.8191, 0.6513, 0.8087], ["Ga", 0.2617, 0.8258, 0.1948], ["O", 0.538, 0.1635, 0.4661], ["O", 0.1326, 0.9905, 0.9692], ["O", 0.7611, 0.2533, 0.3683], ["O", 0.6833, 0.3146, 0.6278], ["O", 0.3897, 0.531, 0.3388], ["O", 0.4461, 0.0147, 0.3517], ["O", 0.0942, 0.5545, 0.8053], ["O", 0.3862, 0.0667, 0.9075], ["Sn", 0.894, 0.0333, 0.5622], ["Sn", 0.9841, 0.4518, 0.3264], ["O", 0.9654, 0.5139, 0.9706], ["O", 0.1766, 0.5068, 0.5721], ["O", 0.2763, 0.1339, 0.3481], ["O", 0.3681, 0.6143, 0.8898], ["O", 0.8893, 0.38, 0.1862], ["Ga", 0.3244, 0.8225, 0.5988], ["Sn", 0.0641, 0.921, 0.8128], ["O", 0.0463, 0.2938, 0.3191], ["Ga", 0.5705, 0.896, 0.1843], ["Ga", 0.5706, 0.426, 0.653], ["O", 0.0758, 0.103, 0.2017], ["Sn", 0.2826, 0.3559, 0.5947], ["O", 0.2459, 0.3826, 0.9113], ["Ga", 0.1497, 0.631, 0.482], ["Sn", 0.9789, 0.6691, 0.8819], ["O", 0.237, 0.5353, 0.1003], ["O", 0.2472, 0.9182, 0.7878], ["Sn", 0.6815, 0.5435, 0.8353], ["O", 0.0562, 0.7387, 0.4304], ["Sn", 0.077, 0.4046, 0.8975], ["O", 0.882, 0.8972, 0.18], ["O", 0.2477, 0.3633, 0.2221], ["O", 0.596, 0.6902, 0.396], ["Sn", 0.5691, 0.7324, 0.5742], ["O", 0.9185, 0.9198, 0.9637], ["Sn", 0.8536, 0.541, 0.0982], ["O", 0.4102, 0.7446, 0.4863], ["Ga", 0.2123, 0.5824, 0.7058], ["O", 0.904, 0.1967, 0.6201], ["Ga", 0.6809, 0.2269, 0.4977], ["Sn", 0.6885, 0.3648, 0.2674], ["O", 0.5919, 0.6721, 0.9053], ["O", 0.88, 0.5086, 0.4397], ["O", 0.3396, 0.9797, 0.5823], ["O", 0.4348, 0.7562, 0.693], ["Sn", 0.4396, 0.691, 0.3243], ["Ga", 0.5901, 0.0169, 0.4245], ["O", 0.1373, 0.2718, 0.5782], ["O", 0.1345, 0.5231, 0.3592], ["O", 0.9092, 0.9593, 0.4157], ["O", 0.8081, 0.9431, 0.6795], ["O", 0.455, 0.409, 0.5569], ["O", 0.8283, 0.7416, 0.3231], ["Ga", 0.2661, 0.3614, 0.0676], ["Sn", 0.8137, 0.279, 0.7444], ["O", 0.737, 0.5366, 0.2308], ["O", 0.9905, 0.3025, 0.7958], ["O", 0.2061, 0.1577, 0.7897], ["Sn", 0.382, 0.0874, 0.2114], ["O", 0.9734, 0.7862, 0.7344], ["O", 0.3801, 0.2174, 0.1063], ["Ga", 0.6072, 0.6485, 0.0633], ["Sn", 0.2895, 0.9248, 0.9621], ["Ga", 0.6483, 0.9674, 0.664], ["O", 0.32, 0.4657, 0.7252], ["O", 0.364, 0.1945, 0.6155], ["O", 0.4549, 0.8588, 0.9314], ["O", 0.6647, 0.7891, 0.1137], ["O", 0.0982, 0.8464, 0.1914], ["O", 0.5432, 0.4269, 0.8124], ["O", 0.3106, 0.3381, 0.4299], ["Ga", 0.4626, 0.4064, 0.3998], ["Sn", 0.9939, 0.7455, 0.2777], ["O", 0.7118, 0.9645, 0.9581], ["Ga", 0.5043, 0.3173, 0.1123], ["Sn", 0.9903, 0.2385, 0.1529], ["O", 0.6335, 0.4575, 0.4106], ["O", 0.6469, 0.8081, 0.7187], ["O", 0.4392, 0.8313, 0.2326], ["Sn", 0.3383, 0.0702, 0.7354], ["O", 0.523, 0.0229, 0.1051], ["O", 0.0543, 0.0133, 0.6257], ["O", 0.8759, 0.7039, 0.0304], ["O", 0.2667, 0.6992, 0.2867], ["O", 0.6648, 0.9534, 0.3001], ["O", 0.7217, 0.0754, 0.5327], ["O", 0.1008, 0.7791, 0.9064], ["O", 0.4223, 0.4163, 0.0241], ["Ga", 0.8468, 0.0653, 0.9172], ["Ga", 0.2526, 0.5227, 0.2561], ["Ga", 0.4667, 0.7326, 0.8393], ["Sn", 0.7434, 0.6011, 0.3978], ["O", 0.7506, 0.1601, 0.8403], ["O", 0.0953, 0.3189, 0.0473], ["O", 0.7058, 0.534, 0.0122], ["O", 0.6579, 0.31, 0.1101], ["O", 0.4743, 0.6284, 0.1379], ["O", 0.7961, 0.4285, 0.8069], ["O", 0.9064, 0.1234, 0.0569], ["Ga", 0.807, 0.9001, 0.3211], ["Ga", 0.3787, 0.1111, 0.4759], ["O", 0.2086, 0.7169, 0.6172], ["O", 0.5808, 0.9054, 0.5344], ["Ga", 0.3431, 0.6311, 0.0444], ["Sn", 0.0677, 0.1752, 0.6987], ["Sn", 0.8122, 0.7693, 0.6861], ["Sn", 0.0204, 0.9813, 0.0995], ["O", 0.2811, 0.7743, 0.0477], ["Sn", 0.5493, 0.0053, 0.9278], ["O", 0.5412, 0.0345, 0.7565], ["O", 0.9743, 0.0682, 0.8161]]}, "structure_after_r2scan": {"lattice_angstrom": [[11.693, -0.309, -0.086], [-0.309, 11.507, 0.388], [-0.086, 0.388, 11.834]], "sites_fractional": [["O", 0.7639, 0.698, 0.5422], ["Ga", 0.1351, 0.2215, 0.4493], ["O", 0.6192, 0.572, 0.6718], ["O", 0.9696, 0.5878, 0.21], ["Ga", 0.8116, 0.8345, 0.0364], ["O", 0.5207, 0.3491, 0.2588], ["Ga", 0.3837, 0.4608, 0.8743], ["O", 0.3053, 0.9816, 0.1552], ["O", 0.8259, 0.6549, 0.791], ["Ga", 0.2759, 0.8292, 0.2109], ["O", 0.5019, 0.2428, 0.468], ["O", 0.1647, 0.0023, 0.9743], ["O", 0.7756, 0.2558, 0.3912], ["O", 0.6562, 0.3108, 0.6504], ["O", 0.3906, 0.5115, 0.3458], ["O", 0.4367, 0.0644, 0.3534], ["O", 0.0839, 0.5521, 0.7905], ["O", 0.4119, 0.0881, 0.8864], ["Sn", 0.8525, 0.1028, 0.4861], ["Sn", 0.9738, 0.4426, 0.3271], ["O", 0.9666, 0.5089, 0.9708], ["O", 0.1969, 0.5378, 0.5538], ["O", 0.2388, 0.1141, 0.4046], ["O", 0.3604, 0.6189, 0.9099], ["O", 0.8883, 0.3674, 0.1871], ["Ga", 0.348, 0.8186, 0.5974], ["Sn", 0.0925, 0.9231, 0.8324], ["O", 0.0269, 0.2763, 0.3357], ["Ga", 0.5698, 0.8971, 0.1564], ["Ga", 0.5497, 0.4233, 0.6692], ["O", 0.1137, 0.0991, 0.2001], ["Sn", 0.2816, 0.3841, 0.5924], ["O", 0.2398, 0.3755, 0.9131], ["Ga", 0.1707, 0.6362, 0.4314], ["Sn", 0.9795, 0.6668, 0.8719], ["O", 0.25, 0.5053, 0.132], ["O", 0.28, 0.9052, 0.8197], ["Sn", 0.6807, 0.5501, 0.8387], ["O", 0.0505, 0.727, 0.4214], ["Sn", 0.0707, 0.4015, 0.8969], ["O", 0.8956, 0.8822, 0.1741], ["O", 0.2381, 0.297, 0.2238], ["O", 0.5972, 0.6586, 0.4083], ["Sn", 0.5808, 0.7205, 0.5781], ["O", 0.9503, 0.917, 0.9691], ["Sn", 0.8527, 0.5313, 0.0941], ["O", 0.4183, 0.7245, 0.4954], ["Ga", 0.2053, 0.6024, 0.6948], ["O", 0.8613, 0.211, 0.6271], ["Ga", 0.6567, 0.2617, 0.5035], ["Sn", 0.6952, 0.3485, 0.2614], ["O", 0.5908, 0.6724, 0.9063], ["O", 0.8873, 0.5005, 0.4466], ["O", 0.3654, 0.9834, 0.5878], ["O", 0.4554, 0.7569, 0.6992], ["Sn", 0.4451, 0.6784, 0.3313], ["Ga", 0.5705, 0.001, 0.3956], ["O", 0.1254, 0.2967, 0.5988], ["O", 0.1316, 0.5065, 0.3431], ["O", 0.8838, 0.0248, 0.3496], ["O", 0.8181, 0.9604, 0.5986], ["O", 0.4458, 0.4386, 0.5569], ["O", 0.8223, 0.7444, 0.3289], ["Ga", 0.2708, 0.35, 0.0712], ["Sn", 0.7913, 0.2809, 0.7592], ["O", 0.7442, 0.5227, 0.24], ["O", 0.9779, 0.2904, 0.8042], ["O", 0.1613, 0.0676, 0.7309], ["Sn", 0.2962, 0.1273, 0.2406], ["O", 0.9873, 0.8094, 0.7364], ["O", 0.3736, 0.2041, 0.102], ["Ga", 0.606, 0.6444, 0.0648], ["Sn", 0.3315, 0.9461, 0.9834], ["Ga", 0.6563, 0.9687, 0.6333], ["O", 0.31, 0.4828, 0.7293], ["O", 0.3457, 0.2071, 0.6305], ["O", 0.4803, 0.8687, 0.9355], ["O", 0.6721, 0.7841, 0.1152], ["O", 0.1118, 0.8426, 0.1953], ["O", 0.5304, 0.4277, 0.8232], ["O", 0.2662, 0.3352, 0.4328], ["Ga", 0.4832, 0.3957, 0.406], ["Sn", 0.9844, 0.746, 0.2707], ["O", 0.7396, 0.9417, 0.9383], ["Ga", 0.5068, 0.2998, 0.1077], ["Sn", 0.0032, 0.2285, 0.1696], ["O", 0.6474, 0.4266, 0.4283], ["O", 0.6734, 0.8151, 0.7039], ["O", 0.4528, 0.8365, 0.2506], ["Sn", 0.3359, 0.0601, 0.7343], ["O", 0.5504, 0.0276, 0.0661], ["O", 0.0219, 0.116, 0.5239], ["O", 0.8723, 0.6945, 0.0159], ["O", 0.2717, 0.7078, 0.3204], ["O", 0.6569, 0.955, 0.2792], ["O", 0.669, 0.0936, 0.5034], ["O", 0.1085, 0.766, 0.918], ["O", 0.4265, 0.4135, 0.0265], ["Ga", 0.8631, 0.0571, 0.9215], ["Ga", 0.2577, 0.4391, 0.2888], ["Ga", 0.4596, 0.7419, 0.8506], ["Sn", 0.7505, 0.5905, 0.4069], ["O", 0.7432, 0.1552, 0.8734], ["O", 0.0906, 0.3187, 0.0518], ["O", 0.6972, 0.5245, 0.0199], ["O", 0.6613, 0.2784, 0.1155], ["O", 0.4779, 0.6305, 0.1511], ["O", 0.7863, 0.4244, 0.8304], ["O", 0.9297, 0.1126, 0.0651], ["Ga", 0.8002, 0.904, 0.299], ["Ga", 0.379, 0.1295, 0.4893], ["O", 0.2114, 0.7517, 0.6384], ["O", 0.5808, 0.8913, 0.5139], ["Ga", 0.3392, 0.6244, 0.0658], ["Sn", 0.0295, 0.1726, 0.6869], ["Sn", 0.8352, 0.7906, 0.6637], ["Sn", 0.0467, 0.9773, 0.0987], ["O", 0.3003, 0.7797, 0.0682], ["Sn", 0.5889, 0.0228, 0.9029], ["O", 0.5712, 0.0374, 0.7357], ["O", 0.9591, 0.05, 0.7976]]}, "run_times": ["r²SCAN and HSE06 on the channel in our DFT code, 2 runs (3 to 12 atoms): 24 to 45 s each on 16 vCPUs (AMD EPYC, Intel Xeon).", "melt, quench and vibrations of the glass with PET-MAD, 6 runs (121 atoms): 1,995 to 3,324 s each on 4 vCPUs (AMD EPYC).", "r²SCAN relaxation of the glass in our DFT code, 6 runs (121 atoms): 168 to 764 s each on 16 vCPUs (AMD EPYC, Intel Xeon).", "levels of the glass in our DFT code, once with HSE06 and twice with dielectric-dependent PBE0, 6 runs (121 atoms): 390 to 684 s each on 16 vCPUs (AMD EPYC, Intel Xeon).", "melt and quench of the film with PET-MAD, 16 runs (144 atoms): 1,866 to 4,532 s each on 4 vCPUs (AMD EPYC).", "relaxation of the sheet on the film with PET-MAD and D3, 16 runs (180 atoms): 443 to 1,261 s each on 4 vCPUs (AMD EPYC).", "r²SCAN+rVV10 relaxation of the stack in our DFT code, 16 runs (180 atoms): 93 to 167 s each on 16 vCPUs (AMD EPYC, Intel Xeon)."]}